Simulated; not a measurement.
{"material": "amorphous SiO₂/largely crystalline HfO₂ with an oxide layer of 50% In and 50% Sn", "family": "dipole layers between amorphous silica and largely crystalline hafnia", "design": {"dopant": "Sn", "codopant": "In", "share": 50}, "added_cations_1e14_per_cm2": {"In": 3.63, "Sn": 3.63}, "method": "Learned potentials made this structure. NEP89 quenched the two films, and PET-MAD relaxed them, and then, with every mass set to 25 u, melted the middle of the stack at 5000 K, held it at 3200 K for 4.5 ps, cooled it to 1400 K in 9 ps and then to 100 K, and relaxed it. r²SCAN at 500 eV (PAW, Γ point, dipole correction) then relaxed it for up to 12 steps, towards 0.12 eV/Å. Atoms tagged 0 stayed where the potentials put them, and those tagged 2 moved as one body. The undoped stacks' and crystalline oxides' values were calculated beforehand in the DFT code, with the same PAW files. A threshold shift is the vacuum step of a blank, which is the same stack with a layer of HfO₂, less this stack's.", "check_against_measurements": "This method missed its check: for six elements, differences between mean shifts were 0.32 V off, where 0.25 was allowed and predicting no change gives 0.44. That supports a large change's direction, and not its size. The other quantities are unchecked. No measured shift was compared for In. No measured shift was compared for Sn.", "limits": "There is no silicon channel, gate metal or fixed charge, and the layer was put at the interface by hand. The potentials have no explicit long-range electrostatics. PET-MAD's energies favour large dipoles more than r²SCAN's do, so it probably exaggerates differences between layers. The slab's free faces can set its gap. The melt's height is fixed by an assumed volume for each oxide, which the added thickness mostly repeats.", "note": "This is one small glass. Its step scatters from glass to glass by 0.6 to 1.2 V, depending on the layer, so only the mean of many is a prediction. A state's shares are as the DFT code divides it among the atoms, and another division would give other shares.", "zero_of_the_shifts": "The blank only adds HfO₂ to HfO₂, which should shift nothing, yet its vacuum step lies 0.26 ± 0.05 V from that of the stack with no layer, for an unknown cause. So the zero of these shifts is unsure by about that much, and those from the blank were mostly more negative than the measured ones. This layer's mean shift is negative from the blank and positive from the stack with no layer, so the calculation doesn't show which way it moves a threshold.", "threshold_shift_of_all_cells_V": {"mean": -0.106, "standard_error": 0.069, "cells": 125, "mean_from_the_stack_with_no_layer": 0.149}, "r2SCAN": {"vacuum_step_hafnia_less_silica_eV": -1.936, "slab_gap_eV": 1.814, "highest_filled_state_shares": {"Si": 0.02, "O": 0.96, "Hf": 0.0, "Sn": 0.01, "In": 0.01}, "lowest_empty_state_shares": {"Si": 0.01, "O": 0.54, "Hf": 0.06, "Sn": 0.38, "In": 0.01}, "threshold_shift_V": -0.146, "largest_force_left_eV_per_angstrom": 0.661, "dopants": {"In": {"effective_coordination_number": 4.86, "oxygen_bond_angstrom": 2.114, "share_of_its_oxygens_on_Si": 0.56, "share_of_its_oxygens_on_Hf": 0.5}, "Sn": {"effective_coordination_number": 4.54, "oxygen_bond_angstrom": 2.013, "share_of_its_oxygens_on_Si": 0.69, "share_of_its_oxygens_on_Hf": 0.38}}, "Si_O_Si_bridges": 37, "oxygens_on_one_Si": 22, "O_O_bonds": 0}, "structure_from_the_learned_potentials": {"cell_angstrom": [10.5, 10.5, 29.0], "elements": "Si Si Si O O Si O Si O O O O O Si O Si O Si O O O Si O O Si O O O O O Si Si Si O Si Si O Si O O O O Si O Si O O O O O Si Si O O O Si Si O O O Si O O Si O O O O O O O O Hf O O O Hf O O O O O O O O O O O Hf Hf O O O O Hf O Hf Hf Hf Hf Hf O O O O Hf O Hf O Hf Hf O O O O Hf O O Hf O Hf Hf Hf O O Hf Hf O Hf Hf O O O O Hf O O O O O O O O O O O O Sn O In O O Sn Sn O In O In O O O In O O O Sn", "tags": "1000001001111010101000100000111111001100000110100011111111101111011010001222122122122221111112211121212112121222112111222112211122122121112212211111111111111111111111", "positions_angstrom": [[3.889, 4.564, 14.212], [4.351, 6.326, 8.847], [2.448, 8.462, 7.998], [2.838, 4.144, 6.158], [7.627, 9.33, 5.3], [5.653, 1.527, 7.747], [5.19, 0.696, 9.05], [7.677, 0.293, 5.994], [6.146, 0.677, 6.428], [9.032, 5.766, 14.319], [6.155, 7.53, 11.798], [4.071, 6.449, 10.482], [2.66, 3.1, 11.277], [7.079, 5.138, 6.1], [8.768, 0.951, 12.352], [1.261, 4.443, 6.408], [0.697, 4.397, 15.372], [0.442, 7.311, 6.348], [4.452, 9.074, 10.628], [1.574, 8.473, 6.614], [0.241, 3.421, 5.606], [9.214, 2.897, 5.923], [0.136, 4.723, 12.039], [8.537, 1.519, 5.264], [8.112, 7.9, 5.93], [5.745, 7.101, 8.688], [7.882, 7.853, 7.551], [10.353, 6.924, 7.799], [9.594, 5.144, 9.637], [1.563, 8.846, 11.976], [0.597, 8.476, 10.719], [8.83, 0.151, 10.964], [7.596, 8.05, 11.354], [1.647, 5.882, 9.854], [7.291, 6.694, 8.54], [4.309, 4.074, 6.836], [4.18, 1.334, 12.685], [6.768, 1.873, 15.933], [3.362, 9.729, 8.346], [4.557, 2.524, 7.148], [8.149, 4.062, 5.538], [8.451, 0.153, 7.412], [8.473, 1.536, 8.281], [10.128, 9.748, 10.65], [4.017, 10.303, 9.694], [7.405, 5.312, 7.692], [1.443, 8.429, 9.327], [3.285, 7.091, 7.912], [7.002, 2.208, 8.35], [9.685, 7.836, 5.496], [4.601, 7.698, 11.482], [9.522, 5.564, 11.223], [7.586, 9.599, 10.821], [2.725, 5.336, 13.274], [8.069, 5.235, 11.798], [1.456, 9.942, 13.188], [2.874, 1.6, 11.797], [8.896, 1.271, 9.794], [7.692, 0.644, 15.211], [4.376, 4.826, 8.271], [9.631, 4.414, 15.059], [7.919, 7.111, 9.997], [3.906, 7.685, 12.896], [0.379, 5.68, 8.836], [0.984, 4.418, 8.027], [2.936, 0.713, 10.438], [1.556, 1.013, 12.656], [9.368, 2.627, 7.521], [10.454, 9.859, 13.889], [7.318, 6.586, 5.366], [1.026, 5.926, 5.77], [5.529, 4.662, 5.91], [1.136, 9.977, 19.657], [3.813, 6.431, 21.914], [6.3, 1.184, 23.673], [3.813, 9.93, 21.916], [6.537, 2.805, 19.524], [6.343, 6.431, 21.716], [1.096, 6.427, 21.737], [10.32, 9.949, 18.131], [6.3, 4.682, 23.67], [3.501, 1.177, 23.734], [7.783, 1.141, 19.66], [8.74, 8.179, 23.736], [1.055, 4.677, 23.693], [6.3, 8.187, 23.666], [9.07, 2.924, 21.922], [10.439, 1.203, 20.096], [6.45, 9.905, 19.561], [3.948, 7.97, 18.151], [2.725, 1.022, 16.456], [10.485, 4.722, 20.055], [10.225, 1.45, 16.005], [6.342, 9.938, 21.712], [2.352, 6.428, 23.317], [7.634, 4.492, 19.534], [1.276, 6.464, 19.576], [9.202, 1.175, 18.102], [10.188, 1.176, 22.216], [2.991, 7.398, 14.63], [7.593, 9.929, 23.301], [7.858, 6.6, 18.018], [1.097, 9.929, 21.736], [2.391, 8.419, 19.409], [3.655, 8.299, 16.273], [2.352, 2.926, 23.316], [5.189, 4.673, 20.113], [10.185, 4.676, 22.219], [8.892, 8.361, 15.979], [7.593, 6.428, 23.303], [2.352, 9.928, 23.317], [9.069, 9.927, 21.92], [10.422, 8.187, 20.102], [2.503, 3.234, 17.932], [6.345, 2.927, 21.714], [1.249, 2.979, 19.605], [5.184, 6.335, 18.134], [2.679, 9.698, 14.198], [7.593, 2.925, 23.303], [3.5, 8.178, 23.733], [4.931, 4.68, 22.197], [3.862, 4.717, 18.526], [6.602, 6.411, 19.571], [1.097, 2.922, 21.734], [3.816, 2.929, 21.918], [9.082, 8.166, 18.302], [3.962, 1.266, 17.994], [5.206, 4.615, 13.283], [4.93, 8.182, 22.195], [4.932, 1.18, 22.196], [5.205, 8.126, 20.042], [1.056, 8.179, 23.694], [8.739, 4.675, 23.734], [7.653, 9.773, 17.806], [10.186, 8.178, 22.219], [10.298, 2.878, 18.198], [2.484, 4.662, 20.006], [5.208, 1.191, 20.056], [1.056, 1.18, 23.694], [8.742, 1.175, 23.735], [2.663, 6.309, 18.105], [9.07, 6.428, 21.924], [3.499, 4.68, 23.732], [7.456, 2.124, 17.409], [2.41, 1.052, 19.347], [1.046, 7.373, 14.515], [4.834, 9.912, 18.234], [9.664, 7.704, 14.272], [8.71, 4.27, 16.354], [7.222, 4.361, 13.45], [10.449, 6.592, 18.095], [3.302, 3.129, 14.772], [2.013, 4.898, 11.528], [9.396, 1.168, 14.205], [10.252, 7.129, 11.144], [9.208, 4.855, 18.189], [6.561, 3.063, 14.934], [1.515, 2.71, 16.105], [8.432, 8.095, 12.759], [3.865, 5.684, 15.401], [7.723, 8.261, 19.866], [3.848, 0.989, 14.657], [9.163, 3.203, 13.995], [5.051, 3.002, 18.13], [5.35, 1.063, 16.164], [6.928, 9.156, 15.872]]}, "structure_after_r2SCAN": {"cell_angstrom": [10.5, 10.5, 29.0], "elements": "Si Si Si O O Si O Si O O O O O Si O Si O Si O O O Si O O Si O O O O O Si Si Si O Si Si O Si O O O O Si O Si O O O O O Si Si O O O Si Si O O O Si O O Si O O O O O O O O Hf O O O Hf O O O O O O O O O O O Hf Hf O O O O Hf O Hf Hf Hf Hf Hf O O O O Hf O Hf O Hf Hf O O O O Hf O O Hf O Hf Hf Hf O O Hf Hf O Hf Hf O O O O Hf O O O O O O O O O O O O Sn O In O O Sn Sn O In O In O O O In O O O Sn", "tags": "1000001001111010101000100000111111001100000110100011111111101111011010001222122122122221111112211121212112121222112111222112211122122121112212211111111111111111111111", "positions_angstrom": [[3.973, 4.569, 14.124], [4.351, 6.326, 8.847], [2.448, 8.462, 7.998], [2.838, 4.144, 6.158], [7.627, 9.33, 5.3], [5.653, 1.527, 7.747], [5.209, 0.678, 9.05], [7.677, 0.293, 5.994], [6.146, 0.677, 6.428], [9.189, 5.898, 14.0], [6.127, 7.596, 11.759], [4.069, 6.43, 10.492], [2.752, 3.16, 11.454], [7.079, 5.138, 6.1], [8.776, 0.945, 12.233], [1.261, 4.443, 6.408], [0.785, 4.456, 15.032], [0.442, 7.311, 6.348], [4.341, 9.09, 10.652], [1.574, 8.473, 6.614], [0.241, 3.421, 5.606], [9.214, 2.897, 5.923], [0.204, 4.636, 11.981], [8.537, 1.519, 5.264], [8.112, 7.9, 5.93], [5.745, 7.101, 8.688], [7.882, 7.853, 7.551], [10.353, 6.924, 7.799], [9.624, 5.209, 9.639], [1.632, 8.894, 11.932], [0.626, 8.458, 10.72], [8.821, 0.128, 10.856], [7.54, 8.143, 11.241], [1.679, 5.883, 9.84], [7.291, 6.694, 8.54], [4.309, 4.074, 6.836], [4.278, 1.216, 12.594], [6.876, 2.017, 15.63], [3.362, 9.729, 8.346], [4.557, 2.524, 7.148], [8.149, 4.062, 5.538], [8.451, 0.153, 7.412], [8.473, 1.536, 8.281], [10.082, 9.658, 10.629], [4.001, 10.329, 9.68], [7.405, 5.312, 7.692], [1.452, 8.406, 9.335], [3.285, 7.091, 7.912], [7.002, 2.208, 8.35], [9.685, 7.836, 5.496], [4.571, 7.708, 11.451], [9.598, 5.56, 11.228], [7.504, 9.682, 10.679], [2.732, 5.41, 13.347], [8.099, 5.249, 11.684], [1.535, 9.892, 13.201], [2.949, 1.611, 11.789], [8.991, 1.282, 9.755], [7.752, 0.763, 14.874], [4.376, 4.826, 8.271], [9.711, 4.531, 14.776], [7.938, 7.159, 9.977], [3.864, 7.657, 12.879], [0.404, 5.691, 8.812], [0.984, 4.418, 8.027], [2.939, 0.805, 10.395], [1.686, 0.994, 12.752], [9.368, 2.627, 7.521], [10.501, 9.864, 13.813], [7.318, 6.586, 5.366], [1.026, 5.926, 5.77], [5.529, 4.662, 5.91], [1.298, 10.346, 19.253], [3.965, 6.797, 21.483], [6.452, 1.551, 23.242], [3.965, 10.296, 21.484], [6.667, 3.2, 19.109], [6.494, 6.797, 21.285], [1.247, 6.793, 21.306], [10.414, 10.275, 17.754], [6.451, 5.048, 23.239], [3.653, 1.543, 23.303], [7.917, 1.468, 19.3], [8.892, 8.545, 23.305], [1.207, 5.044, 23.262], [6.452, 8.554, 23.235], [9.221, 3.29, 21.491], [10.571, 1.566, 19.65], [6.641, 10.304, 19.23], [4.299, 8.382, 17.834], [2.824, 1.072, 16.328], [10.68, 5.097, 19.61], [10.33, 1.582, 15.729], [6.494, 10.304, 21.281], [2.504, 6.794, 22.886], [7.853, 4.796, 19.171], [1.507, 6.934, 19.053], [9.411, 1.544, 17.782], [10.339, 1.542, 21.785], [3.042, 7.369, 14.6], [7.745, 10.295, 22.87], [8.085, 6.884, 17.711], [1.248, 10.295, 21.305], [2.598, 8.832, 18.958], [4.992, 8.657, 15.708], [2.503, 3.293, 22.885], [5.339, 5.002, 19.591], [10.336, 5.042, 21.788], [8.592, 8.554, 15.577], [7.745, 6.795, 22.872], [2.504, 10.294, 22.886], [9.221, 10.293, 21.489], [10.601, 8.549, 19.662], [2.738, 3.489, 17.515], [6.496, 3.293, 21.283], [1.468, 3.424, 19.209], [5.436, 6.707, 17.708], [2.715, 9.582, 14.278], [7.744, 3.291, 22.872], [3.652, 8.544, 23.302], [5.083, 5.047, 21.766], [4.07, 5.133, 17.77], [6.782, 6.666, 19.201], [1.249, 3.288, 21.303], [3.967, 3.296, 21.487], [9.203, 8.502, 17.969], [4.082, 1.652, 17.801], [5.185, 4.792, 13.088], [5.082, 8.548, 21.764], [5.084, 1.546, 21.765], [5.342, 8.423, 19.61], [1.208, 8.546, 23.263], [8.891, 5.041, 23.303], [7.698, 10.033, 17.423], [10.337, 8.544, 21.788], [10.59, 3.199, 17.751], [2.664, 5.204, 19.268], [5.34, 1.6, 19.631], [1.208, 1.546, 23.262], [8.894, 1.541, 23.304], [2.896, 6.928, 17.371], [9.222, 6.794, 21.493], [3.651, 5.046, 23.3], [7.603, 2.331, 17.045], [2.57, 1.472, 19.13], [1.105, 7.46, 14.503], [4.998, 10.291, 17.949], [9.695, 7.845, 14.045], [8.782, 4.499, 16.073], [7.199, 4.44, 13.266], [10.655, 7.003, 17.614], [3.411, 3.105, 14.58], [2.07, 4.968, 11.533], [9.528, 1.256, 13.961], [10.357, 7.105, 11.294], [9.442, 5.199, 17.807], [6.451, 3.196, 14.701], [1.602, 2.81, 15.848], [8.398, 8.255, 12.617], [3.989, 5.573, 15.453], [7.876, 8.627, 19.509], [3.89, 0.931, 14.543], [9.129, 3.272, 13.81], [5.243, 3.341, 17.624], [5.58, 0.991, 15.849], [6.823, 9.552, 15.676]]}, "run_times": ["melt and quench of 2 cells with the learned potential PET-MAD, 64 runs (166 atoms): 2,500 to 6,075 s each on 4 vCPUs (AMD EPYC, Intel Xeon).", "r²SCAN relaxation, 127 runs (166 atoms): 131 to 1,155 s each on 16 vCPUs (AMD EPYC, Intel Xeon).", "HSE06 single point, 4 runs (166 atoms): 437 to 1,219 s each on 16 vCPUs (AMD EPYC, Intel Xeon)."]}